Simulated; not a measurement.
{"film": "amorphous Ga–Zn oxide (Ga:Zn = 2:1)", "defect": "one added H", "method": "Plane-wave PAW DFT in our DFT code, at the one k-point (¼, ¼, ¼) and at the film's own fixed lattice. r²SCAN found the structures, with the middle of a smooth cutoff at 330 eV in the searches and then at 540 eV. HSE06, DD-PBE0 and HISS are single points at those structures, at 510 eV. DD-PBE0 has 1/ε∞ = 0.313 of exact exchange, by the film's calculated ε∞, and HISS is a double range-separated hybrid. An even number of electrons was relaxed without spin, and then tested for a lower magnetic state in r²SCAN, but in the hybrids only at saddles with a narrow gap. \"HSE06, relaxed\" is no single point, but has each structure converged again in HSE06. At each charge DFT relaxed starting structures about the site, and for a full shell that stayed there a learned potential proposed more. The lowest form at the site was taken, which needn't be the lowest in the cell. Where hops were searched, it then settled, step by step, into any lower minimum that it reaches with its electrons kept, either over less than 0.2 eV or, if that minimum is no hop away, by a way no higher than its lowest hop. Values are for the settled form unless they say otherwise. H was searched throughout one sphere, of radius 3.5 Å about an O, so its forms lie at different places. At +1 it's a hydroxyl. At −1 it was searched as H⁻ on metal, and separately as a hydroxyl beside two electrons that metals trap within 4.2 Å of the H, and a level takes the lower of those in each method unless it says otherwise. That second search mostly began by drawing two metals together as the O between them made way. It had no learned potential, hops or settling, so how fast its form arises is unknown, and charge 0 wasn't started from it. A formation energy has the Fermi level at the conduction edge, counts O from ½O₂ and H from ½H₂ at rest, and has Kumagai and Oba's correction for a charge's images. A level (q/q′) is the Fermi level at which those charges tie. Levels are counted from the same method's conduction edge in the perfect cell, with its atoms at rest, so a negative one is in the gap and a positive one in the band. A hop moves an O or H by over 1.5 Å to another site, or changes what an H is bonded to. It keeps any trapped electrons at every minimum and saddle on its way, and in r²SCAN has a barrier back of at least 0.15 eV. Its barrier is r²SCAN's highest saddle over the start, with no zero-point energy or correction for images. Where it has several, those within 0.1 eV of that one were tested too, and some lower ones, as where its prefactor is large. Its rate adds the waiting time over any of them that lengthens the wait by a quarter or more in some method. An untested one may still be the slowest. A rate is along that one way, and counts no time in any minimum but the start. A hop's end may fall further. A single hop may be undone, so these aren't the activation energies of diffusion. Rates are from harmonic transition-state theory with quantum modes and no thermal expansion, times Skodje and Truhlar's tunnelling factor for a parabolic barrier. A prefactor is one saddle's rate divided by exp(−barrier/kT), so it includes the zero-point energy, which the barrier leaves out. Every method's rate has r²SCAN's prefactor, in which any other mode within 15 cm⁻¹ of zero counts as 15. A site that has no such form, as one that traps nothing, has no value. A hop is a site's lowest of its sort in r²SCAN, even where the defect would sooner ionise. A site has no value where none of that sort was converged, and may have none where its search suggests a lower one, so those that have one needn't be typical. Nor has it one in a method in which the hop is shallow, with a filled level at its start or a counted saddle over the conduction edge or within 0.3 eV of it. Two sites of a cell that give the same values, as where they lead to one form, count once. Each quantity is over the sites that have it in all the methods shown, and a method that lacks over a fifth of its sites isn't shown. Sites are grouped by the metals about the vacant site, the hydroxyl's O or the hydride, and for a level about the O that was taken out.", "film's_making": "The film is modelled by 8 cubic, periodic and stoichiometric cells of 168 atoms, with no surface and no hydrogen of their own. A learned potential cooled each from a melt, at 10 K/ps from 1,900 to 700 K, at no pressure. r²SCAN relaxed the cells to zero pressure, though a cube keeps a shear stress of about 1 GPa, and aged them: it put a vacancy (neutral, and +2) or a proton at each O, or a hydride beside each metal atom, relaxed, undid that and relaxed again, and kept any form that was over 0.04 eV lower with no O–O or metal–metal bond. A wider search can still find lower ones. A sputtered or ALD film isn't made so, and its structure may differ.", "known_errors": {"levels": "At 34 sites r²SCAN's search was repeated with twice the effort and another seed. Of their 60 forms, 49 kept their energy within 0.05 eV. Seven came out lower, by up to 0.4 eV (about 30% of r²SCAN's gap), and four higher, by up to 0.75. Forms in five compositions were relaxed again in cells eight times as large, in r²SCAN at the lower cutoff and with no new search. Some bare vacancies then gave their electrons to the band, and fell by 0.4 to 1.5 eV (30% of r²SCAN's gap or more), so the small cell can hold forms that a film wouldn't. They were all three neutral ones whose filled level lay within 0.3 eV of the conduction edge, three of 13 from there to 0.7, and seven of nine at +1 within 0.6, but none of 13 deeper forms. With electrons kept at the defect, 39 levels moved by 0.05 eV (root mean square; 4% of that gap), and 81 formation energies by 0.06, but 20 others, in which more than five atoms move over 0.5 Å, by 0.18 (15%). At the same structures, 16 r²SCAN levels differed in VASP by 0.04 eV, and 40 formation energies by 0.07 (root mean squares; 3 and 5% of the gap). From each method's conduction edge, 29 levels lay on average 0.57 eV higher in r²SCAN than in the RPA with G₀W₀'s edge, and 0.40 higher in HSE06 (19 and 14% of G₀W₀'s gap). DD-PBE0's and HISS's differed from the RPA's by 2 and 5% of it (root mean squares), though their gaps are 17% wider. Those tests were made before the hydroxyl was searched at −1. With about twice the starts its energy stayed within 0.05 eV at 17 of 24 sites, fell at six, by up to 0.3 eV (about 25% of r²SCAN's gap), and rose at one, by 0.4. A site then also starts from the whole cell's other minima, which lowered about one in eight, by a median of 0.3 eV and up to 1.2. Others may be missed by as much. In cells eight times as large, 20 forms with two electrons trapped beside one H were relaxed again too. Five of the nine whose filled level lay over r²SCAN's conduction edge or within 0.3 eV of it gave them to the band, but none of 11 deeper ones. With their electrons kept, their levels moved by 0.05 eV (root mean square; 3% of r²SCAN's gap). With the hydroxyl, 13 r²SCAN levels differed in VASP by 0.02 eV (2% of the gap), and 11 lay on average 0.57 eV over the RPA's, HSE06's 0.36 over, DD-PBE0's 0.04 under and HISS's 0.06 over (19, 12, 1 and 2% of G₀W₀'s gap). The correction for images puts its whole charge at the H, which by a model of two point charges lowers its level by about 0.02 eV.", "hops": "At 34 sites r²SCAN's search was repeated with twice the effort and another seed. Of their 50 lowest barriers, 37 stayed within 0.05 eV. The rest moved by a median of 24%, and three several-fold, mostly as the defect began in another form. At the full cutoff and with opposite finite differences, 12 hops' r²SCAN prefactors moved by 0.08 of a decade (root mean square; 20%), but the harmonic approximation itself wasn't tested. Converged again in cells eight times as large, in r²SCAN at the lower cutoff, 61 barriers moved by 0.10 eV (root mean square; 12% of their mean), and most where the defect rearranges the film widely. Nine more had saddles whose filled level lay over r²SCAN's conduction edge or within 0.3 eV of it, and at least four of those ionised. Even with their electrons kept at the defect, the nine fell by 25% on average (17% in HSE06 at those structures), and two by over 75%. At the same structures, 31 r²SCAN barriers differed in VASP by 0.05 eV (root mean square; 6%). Against the RPA at the same structures, 36 barriers of defects with H were on average 12% lower in r²SCAN, and 7 to 8% in HSE06 and DD-PBE0, while HISS's scattered by 12%. For 24 of bare vacancies, the root mean square difference was 5% in HSE06 and DD-PBE0, 10% in r²SCAN and 14% in HISS. "}, "lab_check": {"levels": "We found no measured thermodynamic level or formation energy of this defect in an amorphous film, so those and their trends with composition are unchecked. r²SCAN and HSE06 make H a shallow donor in crystalline ZnO, In₂O₃ and β-Ga₂O₃, as H or muonium is observed to be, while DD-PBE0 and HISS put its (+1/−1) level 0.3 eV under β-Ga₂O₃'s conduction edge. In dense amorphous InGaZnO₄ each method makes the lowest H⁺ stabler than the lowest H⁻ up to the conduction edge, in all eight cells, and in HSE06 no neutral atom was stable at any of 58 sites, as measured carriers and muons imply. A hydroxyl beside two trapped electrons, which was searched after that check, is stabler than the cell's lowest H⁺ at the edge in one of them in DD-PBE0 and HISS, and in none in r²SCAN or HSE06. With no bar set, H⁻'s filled level there (at the 50 or so sites where it stood out from the valence band) was on average 27% shallower in HSE06 than a measured state that grows with H but may be OH's, and 3 to 6% deeper in HISS and DD-PBE0. Five of hydrogen's harmonic wavenumbers in crystalline ZnO and In₂O₃ were 5.3% from measured ones in r²SCAN (root mean square, with the stretches' anharmonicity taken out), which just misses our bar of 5%. HSE06's gap of amorphous InGaZnO₄ is 21% under measured ones, and DD-PBE0's and HISS's are 8 to 9% over.", "hops": "We found no measurement of single hops in a film, or of H⁻'s, so only H⁺'s long-range diffusion was tested. For H⁺ in crystalline In₂O₃, HSE06's diffusivity at 450 °C was 6 times the measured one, within our bar of 30 times, but its activation energy was 44% (0.21 eV) too high, which misses our bar of 25%. In amorphous InGaZnO₄, HSE06's diffusivity (a geometric mean of eight cells) was off from four measured ones by a factor of 12 (from the logarithms' root mean square), within the bar of 30, being about 12 times too low at 100 °C and 19 times too high at 400. Its activation energy was 54% (0.44 eV) over the slope through those four, which misses the bar of 25%, and the other methods' were 46 to 68% over. The search was widened after the first comparison, in which HSE06 had a factor of 14 and 61%. The four are from one study, by way of a later paper's figure, of films rich in H whose ratio we took to be 1:1:1, and don't lie on one line: deuterium's slope up to 200 °C is 0.89 eV, and H's from 300 °C is 1.29. In crystalline ZnO, where we set no bar as measured slopes disagree, HSE06's diffusivity at 300 °C was about 85 times two measured ones, which traps may lower. Models of films' anneals and transistors' drift that were built on like calculations have missed their tests against measurements."}, "density_g/cm³": 5.08, "sites": "32 in 8 cells, each chosen at random, apart from its cell's others", "of_which_are_in_a_lower_form_of_their_cell,_to_which_the_defect_led,_and_needn't_be_typical": 1, "mean_gap_eV": {"r²SCAN": 1.87, "HSE06": 3.09, "DD-PBE0": 4.44, "HISS": 4.04, "HSE06, relaxed": 3.12}, "sites_that_trap_no_further_electrons_in_r²SCAN,_which_alone_searched_them": 0, "other_sites_by_their_stable_charge_at_the_conduction_edge,_before_any_hop": {"r²SCAN": {"+1": 32}, "HSE06": {"+1": 25, "−1": 7}, "DD-PBE0": {"−1": 31, "+1": 1}, "HISS": {"−1": 28, "+1": 4}, "HSE06, relaxed": {"+1": 24, "−1": 7}}, "the level (+1/−1) from the conduction edge, in eV": {"sites": 31, "mean": {"r²SCAN": 0.39, "HSE06": 0.15, "DD-PBE0": -0.37, "HISS": -0.15, "HSE06, relaxed": 0.13}, "standard_deviation": {"r²SCAN": 0.17, "HSE06": 0.18, "DD-PBE0": 0.19, "HISS": 0.2, "HSE06, relaxed": 0.18}, "least": {"r²SCAN": 0.04, "HSE06": -0.24, "DD-PBE0": -0.78, "HISS": -0.54, "HSE06, relaxed": -0.27}, "most": {"r²SCAN": 0.76, "HSE06": 0.53, "DD-PBE0": 0.07, "HISS": 0.35, "HSE06, relaxed": 0.5}}, "the level (+1/−1) from the conduction edge once each charge has made the most downhill of its lowest few hops, if any, in eV": {"sites": 31, "mean": {"r²SCAN": 0.4, "HSE06": 0.17, "DD-PBE0": -0.36, "HISS": -0.13, "HSE06, relaxed": 0.14}, "standard_deviation": {"r²SCAN": 0.18, "HSE06": 0.19, "DD-PBE0": 0.2, "HISS": 0.22, "HSE06, relaxed": 0.19}, "least": {"r²SCAN": 0.04, "HSE06": -0.24, "DD-PBE0": -0.78, "HISS": -0.54, "HSE06, relaxed": -0.27}, "most": {"r²SCAN": 0.76, "HSE06": 0.53, "DD-PBE0": 0.07, "HISS": 0.35, "HSE06, relaxed": 0.5}}, "the formation energy at charge +1, in eV": {"sites": 32, "mean": {"r²SCAN": -0.32, "HSE06": -0.06, "DD-PBE0": 0.47, "HISS": 0.28, "HSE06, relaxed": -0.04}, "standard_deviation": {"r²SCAN": 0.23, "HSE06": 0.24, "DD-PBE0": 0.25, "HISS": 0.28, "HSE06, relaxed": 0.24}, "least": {"r²SCAN": -0.8, "HSE06": -0.64, "DD-PBE0": -0.19, "HISS": -0.49, "HSE06, relaxed": -0.61}, "most": {"r²SCAN": 0.05, "HSE06": 0.32, "DD-PBE0": 0.86, "HISS": 0.69, "HSE06, relaxed": 0.34}, "HSE06's_mean_by_the_metals": {"Ga2": "0.03 at 12 sites", "GaZn": "-0.13 at 10 sites", "GaZn2": "-0.04 at 8 sites"}}, "the formation energy at charge −1, in eV": {"sites": 31, "mean": {"r²SCAN": 0.47, "HSE06": 0.25, "DD-PBE0": -0.26, "HISS": 0.0, "HSE06, relaxed": 0.23}, "standard_deviation": {"r²SCAN": 0.35, "HSE06": 0.36, "DD-PBE0": 0.37, "HISS": 0.39, "HSE06, relaxed": 0.37}, "least": {"r²SCAN": -0.4, "HSE06": -0.61, "DD-PBE0": -1.17, "HISS": -0.99, "HSE06, relaxed": -0.64}, "most": {"r²SCAN": 1.19, "HSE06": 1.0, "DD-PBE0": 0.43, "HISS": 0.65, "HSE06, relaxed": 0.97}}, "the highest filled Kohn–Sham level with over 8% on H, where that is near or over the valence edge, at charge −1, from the conduction edge, in eV": {"sites": 17, "mean": {"HSE06": -2.69, "DD-PBE0": -3.99, "HISS": -3.55, "HSE06, relaxed": -2.71}, "standard_deviation": {"HSE06": 0.29, "DD-PBE0": 0.31, "HISS": 0.34, "HSE06, relaxed": 0.29}, "least": {"HSE06": -3.12, "DD-PBE0": -4.44, "HISS": -4.03, "HSE06, relaxed": -3.15}, "most": {"HSE06": -2.03, "DD-PBE0": -3.3, "HISS": -2.82, "HSE06, relaxed": -2.07}, "HSE06's_mean_by_the_metals": {"Ga": "-2.72 at 5 sites", "Ga2": "-2.83 at 3 sites", "GaZn": "-2.53 at 6 sites"}, "note": "It leaves out any site whose level is buried in the valence band in one of these methods, and so may be too shallow."}, "the trapped electrons' Kohn–Sham level, where it's the highest filled one, at charge −1, from the conduction edge, in eV": {"sites": 27, "mean": {"r²SCAN": -0.97, "HSE06": -1.7, "DD-PBE0": -2.87, "HISS": -2.3, "HSE06, relaxed": -1.72}, "standard_deviation": {"r²SCAN": 0.4, "HSE06": 0.48, "DD-PBE0": 0.52, "HISS": 0.57, "HSE06, relaxed": 0.45}, "least": {"r²SCAN": -1.61, "HSE06": -2.43, "DD-PBE0": -3.64, "HISS": -3.14, "HSE06, relaxed": -2.45}, "most": {"r²SCAN": 0.09, "HSE06": -0.38, "DD-PBE0": -1.43, "HISS": -0.74, "HSE06, relaxed": -0.56}, "note": "It leaves out any site whose level is buried in the valence band in one of these methods, and so may be too shallow. At 2 of those 27 sites it rests on a form that is shallow in r²SCAN, with a filled level over the conduction edge or within 0.3 eV of it, and half or more of such forms ionised in a larger cell."}, "the level (+1/−1) from the conduction edge with H⁻ alone at −1, in eV": {"sites": 32, "mean": {"r²SCAN": 0.5, "HSE06": 0.28, "DD-PBE0": -0.26, "HISS": -0.05, "HSE06, relaxed": 0.26}, "standard_deviation": {"r²SCAN": 0.19, "HSE06": 0.2, "DD-PBE0": 0.21, "HISS": 0.23, "HSE06, relaxed": 0.2}, "least": {"r²SCAN": 0.09, "HSE06": -0.13, "DD-PBE0": -0.67, "HISS": -0.48, "HSE06, relaxed": -0.16}, "most": {"r²SCAN": 1.09, "HSE06": 0.93, "DD-PBE0": 0.44, "HISS": 0.71, "HSE06, relaxed": 0.91}}, "the formation energy at charge −1 with H⁻ alone, in eV": {"sites": 32, "mean": {"r²SCAN": 0.69, "HSE06": 0.5, "DD-PBE0": -0.04, "HISS": 0.17, "HSE06, relaxed": 0.49}, "standard_deviation": {"r²SCAN": 0.35, "HSE06": 0.36, "DD-PBE0": 0.36, "HISS": 0.38, "HSE06, relaxed": 0.35}, "least": {"r²SCAN": 0.15, "HSE06": -0.04, "DD-PBE0": -0.66, "HISS": -0.56, "HSE06, relaxed": -0.06}, "most": {"r²SCAN": 1.37, "HSE06": 1.23, "DD-PBE0": 0.69, "HISS": 0.94, "HSE06, relaxed": 1.2}, "HSE06's_mean_by_the_metals": {"Ga": "0.55 at 10 sites", "Ga2": "0.53 at 5 sites", "GaZn": "0.59 at 13 sites", "Zn2": "0.09 at 3 sites"}}, "the energy at charge −1 of the hydroxyl beside trapped electrons, over H⁻'s, in eV": {"sites": 30, "mean": {"r²SCAN": -0.19, "HSE06": -0.22, "DD-PBE0": -0.17, "HISS": -0.09, "HSE06, relaxed": -0.22}, "standard_deviation": {"r²SCAN": 0.38, "HSE06": 0.4, "DD-PBE0": 0.42, "HISS": 0.46, "HSE06, relaxed": 0.4}, "least": {"r²SCAN": -1.49, "HSE06": -1.65, "DD-PBE0": -1.71, "HISS": -1.79, "HSE06, relaxed": -1.65}, "most": {"r²SCAN": 0.42, "HSE06": 0.43, "DD-PBE0": 0.58, "HISS": 0.68, "HSE06, relaxed": 0.41}, "note": "At 2 of those 30 sites it rests on a form that is shallow in r²SCAN, with a filled level over the conduction edge or within 0.3 eV of it, and half or more of such forms ionised in a larger cell."}, "the barrier of the lowest hop found at charge +1 (the proton moves to another O), in eV": {"sites": 28, "mean": {"r²SCAN": 0.67, "HSE06": 0.7, "DD-PBE0": 0.73, "HISS": 0.78, "HSE06, relaxed": 0.7}, "standard_deviation": {"r²SCAN": 0.34, "HSE06": 0.35, "DD-PBE0": 0.37, "HISS": 0.41, "HSE06, relaxed": 0.35}, "least": {"r²SCAN": 0.24, "HSE06": 0.27, "DD-PBE0": 0.27, "HISS": 0.27, "HSE06, relaxed": 0.27}, "most": {"r²SCAN": 1.92, "HSE06": 2.0, "DD-PBE0": 2.08, "HISS": 2.22, "HSE06, relaxed": 1.99}, "HSE06's_mean_by_the_metals": {"Ga2": "0.62 at 10 sites", "GaZn": "0.85 at 9 sites", "GaZn2": "0.55 at 7 sites"}}, "log10 of the rate per second of the lowest hop found at charge +1 (the proton moves to another O), at 100 °C": {"sites": 27, "mean": {"r²SCAN": 5.5, "HSE06": 5.1, "DD-PBE0": 4.8, "HISS": 4.1, "HSE06, relaxed": 5.1}, "standard_deviation": {"r²SCAN": 3.2, "HSE06": 3.3, "DD-PBE0": 3.4, "HISS": 3.9, "HSE06, relaxed": 3.3}}, "log10 of the rate per second of the lowest hop found at charge +1 (the proton moves to another O), at 250 °C": {"sites": 27, "mean": {"r²SCAN": 7.6, "HSE06": 7.4, "DD-PBE0": 7.1, "HISS": 6.6, "HSE06, relaxed": 7.4}, "standard_deviation": {"r²SCAN": 2.3, "HSE06": 2.4, "DD-PBE0": 2.5, "HISS": 2.8, "HSE06, relaxed": 2.4}}, "log10 of the rate per second of the lowest hop found at charge +1 (the proton moves to another O), at 400 °C": {"sites": 27, "mean": {"r²SCAN": 8.8, "HSE06": 8.6, "DD-PBE0": 8.4, "HISS": 8.1, "HSE06, relaxed": 8.6}, "standard_deviation": {"r²SCAN": 1.8, "HSE06": 1.9, "DD-PBE0": 2.0, "HISS": 2.2, "HSE06, relaxed": 1.9}}, "the barrier of the lowest hop found at charge −1 (H moves among the metals), in eV": {"sites": 29, "mean": {"r²SCAN": 0.82, "HSE06": 0.83, "DD-PBE0": 0.84, "HISS": 0.87, "HSE06, relaxed": 0.83}, "standard_deviation": {"r²SCAN": 0.29, "HSE06": 0.29, "DD-PBE0": 0.29, "HISS": 0.31, "HSE06, relaxed": 0.29}, "least": {"r²SCAN": 0.34, "HSE06": 0.33, "DD-PBE0": 0.33, "HISS": 0.32, "HSE06, relaxed": 0.34}, "most": {"r²SCAN": 1.7, "HSE06": 1.71, "DD-PBE0": 1.73, "HISS": 1.78, "HSE06, relaxed": 1.71}, "HSE06's_mean_by_the_metals": {"Ga": "0.78 at 10 sites", "Ga2": "0.81 at 4 sites", "GaZn": "0.81 at 12 sites", "Zn2": "1.11 at 3 sites"}}, "log10 of the rate per second of the lowest hop found at charge −1 (H moves among the metals), at 100 °C": {"sites": 29, "mean": {"r²SCAN": 2.0, "HSE06": 1.9, "DD-PBE0": 1.7, "HISS": 1.3, "HSE06, relaxed": 1.9}, "standard_deviation": {"r²SCAN": 3.8, "HSE06": 3.7, "DD-PBE0": 3.8, "HISS": 4.1, "HSE06, relaxed": 3.7}}, "log10 of the rate per second of the lowest hop found at charge −1 (H moves among the metals), at 250 °C": {"sites": 29, "mean": {"r²SCAN": 5.1, "HSE06": 5.0, "DD-PBE0": 4.9, "HISS": 4.6, "HSE06, relaxed": 5.0}, "standard_deviation": {"r²SCAN": 2.6, "HSE06": 2.6, "DD-PBE0": 2.7, "HISS": 2.9, "HSE06, relaxed": 2.6}}, "log10 of the rate per second of the lowest hop found at charge −1 (H moves among the metals), at 400 °C": {"sites": 29, "mean": {"r²SCAN": 6.9, "HSE06": 6.8, "DD-PBE0": 6.7, "HISS": 6.5, "HSE06, relaxed": 6.8}, "standard_deviation": {"r²SCAN": 2.0, "HSE06": 2.0, "DD-PBE0": 2.1, "HISS": 2.3, "HSE06, relaxed": 2.0}}, "the barrier of the lowest hop found at charge −1 (from H on metal to a hydroxyl), in eV": {"sites": 19, "mean": {"r²SCAN": 1.51, "HSE06": 1.58, "DD-PBE0": 1.66, "HISS": 1.79, "HSE06, relaxed": 1.58}, "standard_deviation": {"r²SCAN": 0.42, "HSE06": 0.45, "DD-PBE0": 0.46, "HISS": 0.49, "HSE06, relaxed": 0.45}, "least": {"r²SCAN": 0.86, "HSE06": 0.85, "DD-PBE0": 0.91, "HISS": 1.01, "HSE06, relaxed": 0.85}, "most": {"r²SCAN": 2.31, "HSE06": 2.39, "DD-PBE0": 2.47, "HISS": 2.64, "HSE06, relaxed": 2.38}, "HSE06's_mean_by_the_metals": {"Ga": "1.93 at 6 sites", "Ga2": "1.12 at 3 sites", "GaZn": "1.37 at 6 sites", "Zn2": "1.75 at 3 sites"}}, "log10 of the rate per second of the lowest hop found at charge −1 (from H on metal to a hydroxyl), at 100 °C": {"sites": 19, "mean": {"r²SCAN": -6.0, "HSE06": -6.9, "DD-PBE0": -8.0, "HISS": -9.7, "HSE06, relaxed": -6.9}, "standard_deviation": {"r²SCAN": 5.4, "HSE06": 5.8, "DD-PBE0": 5.9, "HISS": 6.3, "HSE06, relaxed": 5.8}}, "log10 of the rate per second of the lowest hop found at charge −1 (from H on metal to a hydroxyl), at 250 °C": {"sites": 19, "mean": {"r²SCAN": -0.5, "HSE06": -1.2, "DD-PBE0": -2.0, "HISS": -3.2, "HSE06, relaxed": -1.2}, "standard_deviation": {"r²SCAN": 3.8, "HSE06": 4.1, "DD-PBE0": 4.2, "HISS": 4.5, "HSE06, relaxed": 4.1}}, "log10 of the rate per second of the lowest hop found at charge −1 (from H on metal to a hydroxyl), at 400 °C": {"sites": 19, "mean": {"r²SCAN": 2.6, "HSE06": 2.0, "DD-PBE0": 1.4, "HISS": 0.5, "HSE06, relaxed": 2.0}, "standard_deviation": {"r²SCAN": 2.9, "HSE06": 3.1, "DD-PBE0": 3.2, "HISS": 3.4, "HSE06, relaxed": 3.1}}}